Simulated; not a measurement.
{"formula": "Y2Si3O3N4", "space_group": "P-42_1m", "property": "Seebeck coefficient against doping and temperature", "of": {"carriers": "holes"}, "method": {"name": "Boltzmann equation at a constant relaxation time, on HSE06's bands with spin–orbit coupling, as our own script fitted them to its levels and r²SCAN's", "program": "The DFT code and BoltzTraP2 26.3.1", "known_error": "In our only tests with gaps over 1 eV in r²SCAN, on three oxides and TiCoSb, whose gaps reach 2.2 eV, it fell short of all 14 measured coefficients, typically by a third."}, "notes": ["BoltzTraP2 interpolated the bands from 88 k-points that symmetry leaves distinct, and misses further points near the edges by about 2 meV.", "Each mass is that of one parabolic band with as many holes and the same conductivity or Seebeck coefficient.", "The values without an axis are for grains of all orientations side by side.", "While one sign of carrier conducts, the coefficient depends on how the relaxation time changes with energy, and not on its length. The second set of values has scattering in proportion to the density of states, which in doped crystals missed measurements by more, nearly always falling short, and sometimes had the wrong sign.", "The highest power factor is sought among the dopings of 10¹⁷ to 10²¹ per cm³ that give the coefficient the carriers' own sign, and leave the Fermi level within 0.5 eV of the gap.", "Doping only moves the Fermi level in the static crystal's bands, which is crude at 10²¹ per cm³. Phonon drag and polarons are left out, and whether the crystal can be so doped or so heated isn't calculated.", "The remaining notes are on the crystal's structure and ground state.", "The gap in r²SCAN is typically 20 to 30% too narrow, by our tests."], "structure": {"cell": {"a": 7.591, "c": 4.903}, "sites": [["Y", "4e", 0.1702, 0.6702, 0.4965], ["Si", "2a", 0, 0, 0], ["Si", "4e", 0.3551, 0.8551, 0.0549], ["O", "2c", 0, 0.5, 0.8165], ["O", "4e", 0.3688, 0.8688, 0.7218], ["N", "8f", 0.0766, 0.1677, 0.7928]], "relaxed_in": "r²SCAN", "starting_structure": "a calculated one from the Materials Project"}, "values": {"net_doping_per_cm3": [1e+18, 1e+19, 1e+20, 1e+21], "seebeck_coefficient_microvolt_per_K": {"300 K": [564, 367, 183, 59], "600 K": [662, 464, 271, 104], "900 K": [717, 519, 323, 142]}, "seebeck_coefficient_with_scattering_by_density_of_states_microvolt_per_K": {"300 K": [504, 308, 129, 21], "600 K": [597, 399, 207, 47], "900 K": [651, 452, 257, 79]}, "seebeck_coefficient_by_axis_microvolt_per_K": {"a": {"300 K": [573, 376, 191, 62], "600 K": [670, 472, 278, 103], "900 K": [723, 525, 328, 146]}, "c": {"300 K": [556, 359, 175, 54], "600 K": [654, 456, 263, 104], "900 K": [710, 512, 316, 138]}}, "conductivity_over_relaxation_time_1e18_per_ohm_m_s": {"300 K": [0.017, 0.16, 1.6, 13], "600 K": [0.014, 0.14, 1.4, 11], "900 K": [0.012, 0.12, 1.1, 9.6]}, "conductivity_over_relaxation_time_by_axis_1e18_per_ohm_m_s": {"a": {"300 K": [0.012, 0.12, 1.1, 11], "600 K": [0.011, 0.11, 1.1, 9.2], "900 K": [0.0092, 0.092, 0.91, 7.8]}, "c": {"300 K": [0.026, 0.26, 2.4, 17], "600 K": [0.021, 0.21, 2.0, 15], "900 K": [0.017, 0.17, 1.6, 13]}}, "fermi_level_below_the_valence_band_top_eV": {"300 K": [-0.11, -0.05, 0.03, 0.17], "600 K": [-0.27, -0.15, -0.03, 0.15], "900 K": [-0.47, -0.29, -0.1, 0.12]}, "conductivity_mass_in_electron_masses": {"300 K": [1.7, 1.7, 1.8, 2.2], "600 K": [2.0, 2.0, 2.1, 2.5], "900 K": [2.4, 2.4, 2.5, 2.9]}, "seebeck_mass_in_electron_masses": {"300 K": [1.7, 1.7, 1.8, 2.0], "600 K": [1.8, 1.9, 1.9, 1.9], "900 K": [1.9, 1.9, 1.9, 1.9]}, "highest_power_factor_over_relaxation_time_1e10_W_per_m_K2_s": {"300 K": 5.7, "600 K": 14, "900 K": 20}, "doping_at_that_power_factor_per_cm3": {"300 K": 2e+20, "600 K": 5e+20, "900 K": 7e+20}, "seebeck_coefficient_at_that_power_factor_microvolt_per_K": {"300 K": 125, "600 K": 154, "900 K": 170}, "gap_of_these_bands_eV": 4.1}, "ground_state": {"method": "r²SCAN", "program": "dft", "energy_above_hull_meV_per_atom": 26, "magnetic_order": "none"}, "notes_on_the_results": {"notes": ["The bands are r²SCAN's, corrected by a fit to HSE06's own levels at 37 k-points. Near the edges the fit misses a point that is left out of it by about 1 meV, on average.", "The bands have a gap of 4.10 eV, against a gap of 3.28 eV in r²SCAN with spin–orbit coupling.", "Within 0.3 eV of their top, the valence bands have maxima at Z (one valley). Valleys with a barrier of under 15 meV between them count as one."]}, "run_times": {"this_property": ["r²SCAN+SOC single point with band energies, 5 runs (24 atoms, 45 k-points): from 20 s (bands at 5 k-points) to 1.7 min (bands at 96 k-points) on 16 vCPUs (Intel Xeon), summing to 3.4 min.", "Gaussian-process model of a hybrid's correction to the bands, 3 runs: 1 to 2 s each on 4 vCPUs (Intel Xeon), summing to 4 s.", "HSE06+SOC single point with band energies, 2 runs (24 atoms, 16 k-points, light settings): 8.0 min (bands at 12 k-points) and 12 min (bands at 18 k-points) on 16 vCPUs (Intel Xeon).", "BoltzTraP2, band interpolation and Boltzmann transport (24 atoms, 20 bands, 88 irreducible k-points): 4 s on 4 vCPUs (Intel Xeon).", "BoltzTraP2, band interpolation and search for valleys (24 atoms, 20 bands, 88 irreducible k-points): 2 s on 4 vCPUs (Intel Xeon).", "Together these used 6.3 vCPU-hours."]}}